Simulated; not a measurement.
{"formula": "K3(CO3)F", "space_group": "R-3c", "property": "effective masses", "method": {"name": "r²SCAN without spin–orbit coupling or phonons, as the bare bands' conductivity masses, averaged over each edge's carriers at 300 K", "program": "The DFT code and BoltzTraP2 26.3.1", "known_error": "We have no test on bands as narrow as its holes', whose masses depend strongly on the functional, and whose real carriers often hop as small polarons, while in our tests the electrons' masses of 12 semiconductors were 8% off HSE06's."}, "notes": ["A carrier's mass is the harmonic mean over directions.", "The distance to the next band is the least at one k-point, among the states within 0.1 eV of the edge.", "A density-of-states mass gives the effective density of states at 300 K, and can lie under the conductivity mass where a band isn't parabolic.", "The remaining notes are on the crystal's structure and ground state.", "The gap in r²SCAN is typically 20 to 30% too narrow, by our tests."], "structure": {"cell": {"a": 7.421, "c": 16.106}, "sites": [["K", "18e", 0.4305, 0, 0.25], ["C", "6a", 0, 0, 0.25], ["O", "18e", 0.8254, 0, 0.25], ["F", "6b", 0, 0, 0]], "relaxed_in": "r²SCAN", "starting_structure": "a measured one from the Crystallography Open Database"}, "values": {"electron_mass_mₑ": 0.59, "electron_masses_by_direction_mₑ": {"in the ab plane": 0.62, "along c": 0.54}, "electron_density_of_states_mass_mₑ": 0.58, "effective_density_of_conduction_states_at_300_K_per_cm3": 1.1e+19, "conduction_bottom_at": "Γ", "distance_to_the_next_conduction_band_eV": 1.47, "hole_mass_mₑ": 9.2, "hole_masses_by_direction_mₑ": {"in the ab plane": 7.4, "along c": 18}, "hole_density_of_states_mass_mₑ": 7.0, "effective_density_of_valence_states_at_300_K_per_cm3": 4.6e+20, "valence_top_at": "Γ", "distance_to_the_next_valence_band_eV": 0.0}, "ground_state": {"method": "r²SCAN", "program": "dft", "energy_above_hull_meV_per_atom": 3, "magnetic_order": "none"}, "run_times": {"this_property": ["r²SCAN single point with band energies (16 atoms, 50 k-points, bands at 32 k-points): 8 s on 4 vCPUs (AMD EPYC).", "r²SCAN single point with band energies, 4 runs (16 atoms, 50 k-points): from 5 s (bands at 61 k-points) to 18 s (bands at 320 k-points) on 16 vCPUs (AMD EPYC), summing to 43 s.", "BoltzTraP2, band interpolation and Boltzmann transport (16 atoms, 3 bands, 137 irreducible k-points): 4 s on 4 vCPUs (AMD EPYC).", "Together these used 12 vCPU-minutes."]}}